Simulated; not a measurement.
{"formula": "KInS2", "space_group": "C2/c", "property": "relaxed structure and ground state", "method": {"name": "rev-vdW-DF2", "program": "VASP 6.6.1", "in_general": "The crystal is relaxed with density functional theory in VASP, a plane-wave PAW code, using rev-vdW-DF2, a nonlocal van der Waals functional, with spin. DFT starts from a learned potential's guess (PET-MAD or PET-OMat) where that lies near the starting structure, and from the starting structure too where the guess goes far. A few collinear magnetic orders are tried wherever a moment survives, and the relaxation keeps the starting symmetry unless such an order lowers it. All this is at 0 K, for perfectly ordered crystals, without zero-point energy, spin–orbit coupling or a Hubbard U. VASP gives the energies, forces and stresses, and our own optimiser moves the atoms and the cell, with the stress corrected for the finite cutoff."}, "structure": {"cell": {"a": 11.033, "b": 11.033, "c": 15.019, "beta": 100.71}, "sites": [["K", "8f", 0.0343, 0.1883, 0.3827], ["K", "8f", 0.2172, 0.4388, 0.1204], ["In", "8f", 0.1, 0.1878, 0.6538], ["In", "8f", 0.1485, 0.4362, 0.8465], ["S", "4e", 0, 0.4268, 0.25], ["S", "4e", 0, 0.9494, 0.25], ["S", "8f", 0.0499, 0.3125, 0.9501], ["S", "8f", 0.2005, 0.0628, 0.5512], ["S", "8f", 0.2385, 0.1883, 0.2494]], "relaxed_in": "rev-vdW-DF2", "starting_structure": "a measured one from the Crystallography Open Database", "before_relaxation": {"space_group": "C2/c", "cell": {"a": 11.003, "b": 10.995, "c": 15.021, "beta": 100.6}, "sites": [["K", "8f", 0.0342, 0.1874, 0.384], ["K", "8f", 0.2168, 0.4382, 0.1165], ["In", "8f", 0.1004, 0.1885, 0.6552], ["In", "8f", 0.1478, 0.4361, 0.8448], ["S", "4e", 0, 0.4284, 0.25], ["S", "4e", 0, 0.9487, 0.25], ["S", "8f", 0.0485, 0.3129, 0.9464], ["S", "8f", 0.2017, 0.0643, 0.5557], ["S", "8f", 0.2403, 0.1879, 0.2494]]}}, "values": {"volume_Å3_per_atom": 28.07, "density_g_per_cm3": 3.22, "formation_energy_eV_per_atom": -1.0, "band_gap_eV": 2.02, "least_direct_gap_eV": 2.02, "magnetic_order": "none"}, "measured": ["Measured at an unlisted temperature: a = 11.003 Å, b = 10.995 Å, c = 15.021 Å and β = 100.60° (Eisenmann and Hofmann, Zeitschrift für Kristallographie 195, 318, 1991; COD 8104474). The relaxed volume is 0.6% larger. In the measured cell, the relaxed fractional coordinates put every atom within 0.07 Å of its measured place."], "notes_on_the_results": {"notes": ["Relaxed KInS₂: space group C2/c, 32 atoms in the primitive cell, 28.07 Å³ per atom, 3.22 g/cm³", "Neighbours: K1 has 6 S (1 at 3.15, 1 at 3.16 and 4 at 3.28 Å) [distorted KS₆ trigonal prism]. K2 has 6 S (1 at 3.18, 1 at 3.20 and 4 at 3.36 Å) [distorted KS₆ trigonal prism; 2 more S at 4.02 to 4.05 Å]. In1 and In2 have 4 S at 2.47 to 2.49 Å [InS₄ tetrahedron, angles 104 to 113°]. S1, S2 and S5 have 2 In at 2.49 Å (105° apart) and 4 K at 3.28 to 3.36 Å. S3 and S4 have 2 In at 2.47 to 2.48 Å (103 to 105° apart) and 2 K at 3.15 to 3.20 Å. The shortest K–In distance is 3.87 Å, In–In 3.88 Å and K–K 3.89 Å.", "Formation energy: −1.000 eV per atom, from bcc K (space group Im-3m), tetragonal In (space group I4/mmm) and orthorhombic S₈ (space group Fddd).", "Magnetism: no moments survive from a start with parallel spins.", "Band gap (rev-vdW-DF2): 2.02 eV, direct, at Γ. The valence bands are as high at a point near k = (0.12, 0.13, −0.04), to within 0.01 eV. Here k is in the reciprocal axes of the conventional cell."]}, "run_times": {"this_calculation": ["The learned potential PET-MAD, first guess at the structure, which DFT may not use (32 atoms): 13 s on 4 vCPUs (AMD EPYC).", "VASP, rev-vdW-DF2 single point, 2 runs (32 atoms): 3.6 min (9 k-points, spin-polarised, light settings) and 7.9 min (24 k-points) on 32 vCPUs.", "The learned potential PET-OMat, finite-difference Hessian to precondition DFT's relaxation (32 atoms): 14 s on 4 vCPUs (Intel Xeon).", "VASP, rev-vdW-DF2 relaxation (32 atoms, 9 k-points, 3 steps): 8.0 min on 32 vCPUs (AMD EPYC).", "VASP, rev-vdW-DF2 single point with band energies (32 atoms, 12 k-points, bands at 78 k-points): 26 min on 32 vCPUs (AMD EPYC).", "Together these used 24 vCPU-hours."]}}